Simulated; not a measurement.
{"material": "amorphous SiO₂/largely crystalline HfO₂ with an oxide layer of 75% Na and 25% In", "family": "dipole layers between amorphous silica and largely crystalline hafnia", "design": {"dopant": "In", "codopant": "Na", "share": 75}, "added_cations_1e14_per_cm2": {"In": 1.81, "Na": 5.44}, "method": "Learned potentials made this structure. NEP89 quenched the two films, and PET-MAD relaxed them, and then, with every mass set to 25 u, melted the middle of the stack at 5000 K, held it at 3200 K for 4.5 ps, cooled it to 1400 K in 9 ps and then to 100 K, and relaxed it. r²SCAN at 500 eV (PAW, Γ point, dipole correction) then relaxed it for up to 12 steps, towards 0.12 eV/Å. Atoms tagged 0 stayed where the potentials put them, and those tagged 2 moved as one body. The undoped stacks' and crystalline oxides' values were calculated beforehand in the DFT code, with the same PAW files. A threshold shift is the vacuum step of a blank, which is the same stack with a layer of HfO₂, less this stack's.", "check_against_measurements": "This method missed its check: for six elements, differences between mean shifts were 0.32 V off, where 0.25 was allowed and predicting no change gives 0.44. That supports a large change's direction, and not its size. The other quantities are unchecked. No measured shift was compared for In. No measured shift was compared for Na.", "limits": "There is no silicon channel, gate metal or fixed charge, and the layer was put at the interface by hand. The potentials have no explicit long-range electrostatics. PET-MAD's energies favour large dipoles more than r²SCAN's do, so it probably exaggerates differences between layers. The slab's free faces can set its gap. The melt's height is fixed by an assumed volume for each oxide, which the added thickness mostly repeats.", "note": "This is one small glass. Its step scatters from glass to glass by 0.6 to 1.2 V, depending on the layer, so only the mean of many is a prediction. A state's shares are as the DFT code divides it among the atoms, and another division would give other shares.", "zero_of_the_shifts": "The blank only adds HfO₂ to HfO₂, which should shift nothing, yet its vacuum step lies 0.26 ± 0.05 V from that of the stack with no layer, for an unknown cause. So the zero of these shifts is unsure by about that much, and those from the blank were mostly more negative than the measured ones.", "threshold_shift_of_all_cells_V": {"mean": -1.382, "standard_error": 0.087, "cells": 126, "mean_from_the_stack_with_no_layer": -1.115}, "r2SCAN": {"vacuum_step_hafnia_less_silica_eV": 0.95, "slab_gap_eV": 2.949, "highest_filled_state_shares": {"O": 0.95, "Si": 0.0, "Hf": 0.05, "In": 0.0, "Na": 0.0}, "lowest_empty_state_shares": {"O": 0.62, "Si": 0.26, "Hf": 0.01, "In": 0.05, "Na": 0.06}, "threshold_shift_V": -2.51, "largest_force_left_eV_per_angstrom": 0.347, "dopants": {"In": {"effective_coordination_number": 5.05, "oxygen_bond_angstrom": 2.114, "share_of_its_oxygens_on_Si": 0.4, "share_of_its_oxygens_on_Hf": 0.6}, "Na": {"effective_coordination_number": 3.5, "oxygen_bond_angstrom": 2.35, "share_of_its_oxygens_on_Si": 0.61, "share_of_its_oxygens_on_Hf": 0.56}}, "Si_O_Si_bridges": 43, "oxygens_on_one_Si": 10, "O_O_bonds": 0}, "structure_from_the_learned_potentials": {"cell_angstrom": [10.5, 10.5, 28.0], "elements": "O O Si O O O O Si Si O O Si O O O Si O O Si Si Si O O Si O O O Si O O Si Si O O O O O Si Si O O O Si Si O O Si O O Si O O O O O O O O O Si O Si Si O O O O Si Si O O Si O Hf O Hf O Hf Hf O O Hf Hf O O O O Hf O O O O O O O Hf O Hf O Hf O Hf O O Hf O O Hf O O O Hf O Hf O O O O O Hf O O O Hf O O O O Hf Hf O Hf Hf Hf O O O Hf O O O O O Hf In O Na O Na Na Na Na O O Na O In O", "tags": "01110100010100111001001000001100110001001010111011101010000110101111011111221112112122221122211211111212211122222222111112111212122112122221122211111111111111", "positions_angstrom": [[2.293, 9.936, 7.033], [8.05, 0.512, 9.495], [4.181, 7.908, 14.284], [4.319, 5.233, 12.283], [10.026, 10.475, 7.238], [0.937, 8.301, 11.554], [7.614, 9.796, 5.929], [3.198, 8.731, 6.439], [0.568, 2.601, 8.506], [5.212, 2.795, 12.443], [9.346, 1.275, 5.141], [5.894, 10.073, 15.228], [1.461, 1.271, 8.514], [9.196, 4.045, 5.273], [6.809, 4.889, 12.465], [6.245, 5.984, 9.642], [8.876, 6.448, 12.902], [6.15, 9.936, 8.085], [1.002, 10.329, 7.933], [8.096, 5.546, 11.746], [3.392, 6.002, 7.315], [3.493, 7.612, 7.591], [9.328, 4.479, 11.659], [0.441, 7.893, 5.638], [5.853, 1.203, 6.123], [0.282, 7.858, 7.28], [1.754, 5.787, 7.381], [6.083, 5.442, 6.58], [5.815, 4.484, 10.161], [5.647, 0.341, 10.613], [0.398, 6.431, 8.09], [9.341, 2.633, 6.062], [5.187, 6.981, 10.424], [3.376, 3.365, 10.667], [2.081, 8.043, 5.366], [0.166, 2.857, 6.964], [4.703, 9.292, 5.957], [2.899, 4.227, 9.493], [6.062, 10.117, 6.468], [10.09, 9.16, 5.057], [2.7, 6.327, 10.548], [6.029, 2.026, 8.584], [4.037, 6.645, 11.522], [9.2, 10.286, 5.833], [1.041, 9.432, 9.28], [1.412, 3.887, 9.031], [0.965, 9.833, 10.867], [9.614, 5.577, 7.495], [10.049, 0.089, 11.096], [5.496, 4.189, 11.751], [9.889, 2.348, 9.597], [6.267, 6.156, 8.023], [3.693, 7.724, 12.658], [4.55, 5.86, 6.114], [2.14, 0.11, 11.559], [10.116, 6.56, 5.126], [7.469, 5.895, 5.807], [5.995, 3.833, 6.584], [8.076, 2.392, 7.042], [6.466, 0.555, 9.243], [4.668, 9.481, 14.259], [9.087, 5.544, 5.918], [9.07, 1.257, 10.526], [3.85, 4.76, 8.285], [0.325, 6.507, 9.685], [10.266, 4.491, 14.318], [7.699, 6.258, 10.338], [1.161, 6.801, 11.04], [6.465, 2.39, 7.066], [8.236, 1.848, 11.766], [0.956, 5.827, 12.317], [10.066, 5.211, 12.958], [6.548, 1.923, 18.998], [8.264, 0.821, 18.813], [4.764, 0.528, 20.933], [8.256, 1.79, 22.512], [1.157, 9.828, 17.238], [1.219, 5.959, 18.824], [10.005, 3.335, 17.707], [6.502, 2.941, 22.941], [3.174, 4.067, 15.244], [6.654, 8.658, 17.589], [10.002, 4.376, 21.41], [6.579, 0.753, 14.356], [4.764, 5.778, 20.928], [10.009, 0.5, 22.886], [1.253, 0.534, 20.929], [4.758, 7.038, 22.509], [8.323, 2.193, 17.174], [6.511, 4.638, 19.247], [10.012, 8.191, 22.939], [8.26, 8.506, 21.126], [4.761, 8.505, 21.121], [6.456, 9.912, 19.226], [1.089, 2.105, 17.167], [4.757, 1.79, 22.512], [5.07, 5.138, 17.154], [4.741, 6.197, 18.841], [8.4, 9.916, 17.412], [4.951, 4.843, 15.232], [5.368, 10.407, 16.773], [1.254, 1.791, 22.511], [8.344, 7.404, 17.236], [1.253, 3.258, 21.12], [1.256, 7.041, 22.506], [3.143, 9.868, 18.956], [8.366, 4.685, 17.326], [6.606, 3.427, 17.534], [6.513, 0.5, 22.884], [4.756, 3.252, 21.117], [3.006, 5.748, 22.872], [10.009, 9.628, 21.413], [8.252, 5.784, 20.929], [3.005, 4.371, 21.407], [8.254, 3.257, 21.122], [1.248, 5.781, 20.926], [1.075, 7.314, 17.195], [3.056, 4.708, 19.186], [6.559, 7.167, 19.049], [9.99, 8.6, 17.769], [2.888, 7.182, 18.965], [3.006, 8.188, 22.938], [2.975, 1.848, 19.015], [4.771, 0.898, 18.687], [10.002, 4.606, 19.322], [6.507, 5.748, 22.885], [9.995, 7.148, 19.183], [6.506, 8.19, 22.943], [2.783, 8.476, 17.411], [6.512, 9.624, 21.415], [8.264, 0.533, 20.931], [1.284, 0.768, 18.73], [8.258, 6.014, 18.82], [6.505, 4.375, 21.412], [6.499, 3.722, 15.423], [10.004, 2.942, 22.939], [3.006, 0.499, 22.88], [8.258, 7.038, 22.513], [3.005, 2.94, 22.937], [4.742, 7.83, 17.421], [10.072, 9.872, 19.329], [1.259, 8.508, 21.115], [10.003, 5.75, 22.882], [3.01, 9.624, 21.412], [6.417, 1.126, 12.379], [5.233, 6.723, 14.539], [7.777, 6.834, 15.0], [1.093, 4.655, 17.303], [8.305, 2.591, 14.714], [2.755, 3.384, 12.994], [3.529, 1.123, 10.246], [1.422, 5.755, 15.404], [4.765, 2.484, 17.33], [6.825, 8.8, 15.504], [2.18, 9.605, 13.528], [10.006, 1.898, 19.135], [2.85, 3.361, 17.404], [2.88, 7.928, 15.238]]}, "structure_after_r2SCAN": {"cell_angstrom": [10.5, 10.5, 28.0], "elements": "O O Si O O O O Si Si O O Si O O O Si O O Si Si Si O O Si O O O Si O O Si Si O O O O O Si Si O O O Si Si O O Si O O Si O O O O O O O O O Si O Si Si O O O O Si Si O O Si O Hf O Hf O Hf Hf O O Hf Hf O O O O Hf O O O O O O O Hf O Hf O Hf O Hf O O Hf O O Hf O O O Hf O Hf O O O O O Hf O O O Hf O O O O Hf Hf O Hf Hf Hf O O O Hf O O O O O Hf In O Na O Na Na Na Na O O Na O In O", "tags": "01110100010100111001001000001100110001001010111011101010000110101111011111221112112122221122211211111212211122222222111112111212122112122221122211111111111111", "positions_angstrom": [[2.293, 9.936, 7.033], [8.06, 0.473, 9.42], [4.66, 8.131, 13.757], [4.358, 5.238, 12.199], [10.026, 10.475, 7.238], [1.02, 8.226, 11.496], [7.614, 9.796, 5.929], [3.198, 8.731, 6.439], [0.568, 2.601, 8.506], [5.034, 2.567, 12.282], [9.346, 1.275, 5.141], [6.371, 10.148, 14.877], [1.461, 1.271, 8.514], [9.196, 4.045, 5.273], [6.662, 4.521, 12.28], [6.313, 5.866, 9.613], [8.866, 5.939, 12.989], [6.15, 9.936, 8.085], [1.002, 10.329, 7.933], [8.045, 5.167, 11.747], [3.392, 6.002, 7.315], [3.493, 7.612, 7.591], [9.365, 4.212, 11.501], [0.441, 7.893, 5.638], [5.853, 1.203, 6.123], [0.282, 7.858, 7.28], [1.754, 5.787, 7.381], [6.083, 5.442, 6.58], [5.807, 4.372, 9.981], [5.651, 0.294, 10.57], [0.398, 6.431, 8.09], [9.341, 2.633, 6.062], [5.227, 6.907, 10.26], [3.534, 3.53, 10.646], [2.081, 8.043, 5.366], [0.166, 2.857, 6.964], [4.703, 9.292, 5.957], [2.868, 4.439, 9.559], [6.062, 10.117, 6.468], [10.09, 9.16, 5.057], [2.705, 6.121, 10.424], [6.029, 2.026, 8.584], [4.129, 6.601, 11.38], [9.2, 10.286, 5.833], [1.124, 9.449, 9.298], [1.438, 3.853, 9.124], [1.007, 9.802, 10.917], [9.614, 5.577, 7.495], [10.051, 0.015, 11.032], [5.176, 3.942, 11.464], [9.876, 2.307, 9.548], [6.267, 6.156, 8.023], [3.801, 7.825, 12.322], [4.55, 5.86, 6.114], [2.076, 0.11, 11.744], [10.116, 6.56, 5.126], [7.469, 5.895, 5.807], [5.995, 3.833, 6.584], [8.076, 2.392, 7.042], [6.468, 0.549, 9.226], [5.34, 9.64, 13.618], [9.087, 5.544, 5.918], [9.08, 1.192, 10.466], [3.85, 4.76, 8.285], [0.298, 6.475, 9.668], [10.718, 3.923, 13.943], [7.726, 6.06, 10.4], [1.157, 6.734, 10.998], [6.465, 2.39, 7.066], [8.251, 1.791, 11.685], [0.937, 5.742, 12.234], [10.16, 4.845, 12.814], [7.276, 2.106, 18.401], [8.996, 1.032, 18.233], [5.511, 0.707, 20.354], [9.003, 1.969, 21.932], [1.904, 10.05, 16.615], [1.952, 6.148, 18.258], [10.718, 3.542, 17.032], [7.249, 3.12, 22.361], [3.836, 4.254, 14.829], [7.381, 8.791, 17.163], [10.749, 4.555, 20.83], [7.031, 0.956, 14.235], [5.51, 5.957, 20.348], [10.756, 0.679, 22.307], [2.0, 0.713, 20.349], [5.505, 7.217, 21.93], [9.035, 2.37, 16.58], [7.239, 4.808, 18.648], [10.759, 8.37, 22.359], [9.006, 8.685, 20.546], [5.508, 8.684, 20.541], [7.178, 10.12, 18.666], [1.822, 2.286, 16.485], [5.504, 1.969, 21.932], [5.899, 5.347, 16.466], [5.499, 6.291, 18.251], [9.108, 10.095, 16.856], [5.629, 4.943, 14.528], [5.651, 10.417, 16.334], [2.001, 1.97, 21.931], [9.087, 7.6, 16.734], [2.0, 3.437, 20.54], [2.002, 7.22, 21.926], [3.81, 10.056, 18.527], [9.083, 4.901, 16.699], [7.313, 3.611, 16.911], [7.26, 0.679, 22.304], [5.503, 3.431, 20.538], [3.752, 5.927, 22.292], [10.756, 9.807, 20.833], [8.999, 5.963, 20.349], [3.752, 4.55, 20.827], [9.0, 3.436, 20.542], [1.995, 5.96, 20.346], [1.837, 7.546, 16.697], [3.817, 4.867, 18.566], [7.318, 7.316, 18.553], [10.733, 8.778, 17.243], [3.638, 7.328, 18.466], [3.753, 8.367, 22.358], [3.66, 2.038, 18.431], [5.472, 1.112, 18.173], [10.725, 4.774, 18.71], [7.254, 5.928, 22.306], [10.738, 7.334, 18.643], [7.253, 8.369, 22.363], [3.598, 8.695, 17.006], [7.259, 9.803, 20.835], [9.011, 0.712, 20.351], [1.992, 0.976, 18.144], [9.015, 6.162, 18.264], [7.252, 4.554, 20.832], [7.208, 3.862, 14.838], [10.751, 3.121, 22.359], [3.753, 0.678, 22.3], [9.005, 7.217, 21.934], [3.752, 3.119, 22.358], [5.492, 7.918, 16.946], [10.832, 10.078, 18.742], [2.005, 8.687, 20.536], [10.75, 5.929, 22.302], [3.756, 9.803, 20.833], [6.434, 1.063, 12.325], [5.702, 6.914, 13.896], [8.142, 6.773, 14.905], [1.788, 4.881, 16.695], [8.805, 2.345, 14.242], [2.522, 3.251, 13.358], [3.581, 1.198, 10.599], [2.192, 6.098, 14.896], [5.486, 2.646, 16.772], [7.357, 8.916, 15.094], [2.228, 10.167, 14.196], [10.754, 2.108, 18.484], [3.568, 3.549, 16.851], [3.532, 8.304, 14.868]]}, "run_times": ["melt and quench of 2 cells with the learned potential PET-MAD, 64 runs (158 atoms): 2,750 to 7,012 s each on 4 vCPUs (AMD EPYC, Intel Xeon).", "r²SCAN relaxation, 126 runs (158 atoms): 117 to 786 s each on 16 vCPUs (AMD EPYC, Intel Xeon).", "HSE06 single point, 4 runs (158 atoms): 365 to 646 s each on 16 vCPUs (AMD EPYC)."]}